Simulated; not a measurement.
{"formula": "La4Pt5Au2", "space_group": "P2/m", "property": "orbital make-up of the electronic states", "method": {"name": "r²SCAN, with Löwdin's projections of the states", "program": "our DFT code", "known_error": "In our tests on 61 crystals, our DFT code and VASP agreed within 0.05 eV on a centre and 1 point on a share nine times in ten, but another choice of orbitals often changes a share by 10 to 60% of itself, and typically moves a centre by 0.1 eV, or by 0.3 for an early metal's d and 0.7 for a metal's p."}, "notes": ["Our DFT code projects the states on free atoms' orbitals, made orthogonal by Löwdin's method, and our own script averages over energy, so counts and shares are approximate.", "A shell's centre is the mean energy of the middle 80% of its filled states, over all its element's atoms, and its marks are the means around their 10% and 90% points. Its count includes its share of the bonds, so a formally empty shell has one too.", "Energies are from the Fermi level, and states are counted down to −12 eV, or −17 for La 5d. A shell may have gaps between its marks, so its centre is a mean and needn't be a level. Weight in a distant band can pull a mark far out, and the centre too.", "Densities of states are of both spins, and are converged to about 5%, except beside narrow peaks and in dips. Those at the Fermi level are averaged over about 0.1 eV, so beside a steep edge they take in its tail.", "The rest of the states lies in shells that aren't named, such as most elements' outer s, or in no orbital, as between the atoms. Most metals' empty p shells aren't projected on, so their neighbours' counts and shares take in part of that weight.", "The d shell of La is wide enough to take in part of the neighbours' states, so its weight in the filled states and at the Fermi level can be too high.", "The f shell of La is empty in the free atom, so its count is mixed in from other states, and its weight in the filled states and at the Fermi level depends much on the projection.", "These states are calculated without spin–orbit coupling, which would split Au 5d and Pt 5d."], "structure": {"cell": {"a": 7.43, "b": 4.084, "c": 8.491, "beta": 92.66}, "sites": [["La", "2m", 0.2311, 0, 0.6044], ["La", "2m", 0.2649, 0, 0.106], ["Pt", "1b", 0, 0.5, 0], ["Pt", "2n", 0.0367, 0.5, 0.3259], ["Pt", "2n", 0.3213, 0.5, 0.8553], ["Au", "2n", 0.4106, 0.5, 0.3535]], "relaxed_in": "r²SCAN", "starting_structure": "a calculated one from the Alexandria database"}, "values": {"filled_shells": {"La 5d": {"electrons_per_atom": 2.1, "centre_eV": -3.17, "lower_mark_eV": -5.5, "upper_mark_eV": -0.4}, "La 4f": {"electrons_per_atom": 0.2, "centre_eV": -2.69, "lower_mark_eV": -4.7, "upper_mark_eV": -0.5}, "Pt 5d": {"electrons_per_atom": 9.0, "centre_eV": -3.23, "lower_mark_eV": -4.9, "upper_mark_eV": -1.8}, "Au 5d": {"electrons_per_atom": 9.6, "centre_eV": -5.0, "lower_mark_eV": -5.9, "upper_mark_eV": -3.2}}, "states_at_the_fermi_level_per_eV_per_atom": 0.42, "mean_states_per_eV_per_atom_in_ranges_from_the_fermi_level": {"−1.5 to 0 eV": 0.38, "−0.3 to 0 eV": 0.46, "0 to 0.3 eV": 0.4, "0 to 1.5 eV": 0.65}, "shares_at_the_fermi_level_percent": {"La 5d": 41, "Pt 5d": 24, "La 4f": 5, "Au 5d": 3, "the rest": 28}, "states_at_the_fermi_level_per_eV_per_atom_of_its_element": {"La 5d": 0.47, "La 4f": 0.053, "Pt 5d": 0.22, "Au 5d": 0.058}}, "ground_state": {"method": "r²SCAN", "program": "our DFT code", "energy_above_hull_meV_per_atom": 14, "magnetic_order": "none"}, "notes_on_the_results": {"notes": ["Within 1.5 eV of the Fermi level the density of states, per eV and atom and averaged over about 0.1 eV, is highest (0.98) at the upper end of that range. Within 1.5 eV of the Fermi level it is lowest (0.25) at −1.30 eV."]}, "run_times": {"this_property": ["Our DFT code, r²SCAN single point with density of states (11 atoms, 225 k-points, 1,152-point k-mesh for the density of states): 52 s on 16 vCPUs (AMD EPYC)."]}}